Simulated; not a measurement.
{"formula": "Ag14AuZn", "space_group": "Amm2", "property": "Bader charges", "method": {"name": "r²SCAN, with Bader's analysis of the density", "program": "our DFT code", "known_error": "In our tests on over 100 crystals, our DFT code's and VASP's mean charges of an element differed by 0.01 e in the median, and by about 0.3 e at most, in perchlorates, where our DFT code's match a calculation with all the electrons."}, "notes": ["Sites are numbered by element in the order of the structure's list, and are given only where an element's atoms differ by 0.05 e or more.", "A Bader charge is not an oxidation state: in a salt it's usually smaller, and in an alloy it also counts how the atoms share the space.", "Our own script averages the atoms' charges, and gives any maximum of the density on a bond between two like atoms of a non-metal or metalloid to those atoms.", "Electrons between the atoms, as in an electride, count as an atom's unless the density has a maximum there.", "The values leave out spin–orbit coupling."], "values": {"mean_charges_e": {"Ag": 0.0, "Au": -0.44, "Zn": 0.38}, "charges_of_unlike_sites_e": {"Ag1": -0.01, "Ag2": 0.0, "Ag3": 0.03, "Ag4": -0.02, "Ag5": 0.0, "Ag6": 0.01, "Ag7": 0.01}, "mean_basin_volumes_Å3": {"Ag": 17.1, "Au": 20.2, "Zn": 13.8}}, "structure": {"cell": {"a": 9.475, "b": 5.751, "c": 10.048}, "sites": [["Ag", "2a", 0, 0, 0], ["Ag", "2a", 0, 0, 0.4992], ["Ag", "4c", 0.2479, 0, 0.6652], ["Ag", "4c", 0.2517, 0, 0.1665], ["Ag", "4d", 0, 0.2491, 0.2506], ["Ag", "4e", 0.5, 0.2499, 0.5819], ["Ag", "8f", 0.2529, 0.248, 0.4151], ["Au", "2b", 0.5, 0, 0.831], ["Zn", "2b", 0.5, 0, 0.3307]], "relaxed_in": "r²SCAN", "starting_structure": "a calculated one from the Alexandria database"}, "ground_state": {"method": "r²SCAN", "program": "our DFT code", "energy_above_hull_meV_per_atom": 14, "magnetic_order": "none"}, "run_times": {"this_property": ["Our DFT code, r²SCAN single point with Bader charges (16 atoms, 768 k-points): 46 s on 16 vCPUs (AMD EPYC)."]}}